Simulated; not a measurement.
{"formula": "MnB4", "space_group": "Immm", "property": "magnetocrystalline anisotropy and orbital moments", "method": {"name": "r²SCAN with spin–orbit coupling, in the projected form, by second variation, summed by tetrahedra", "program": "dft", "known_error": "On 20 ferromagnetic metals in our tests, given their measured structures and orders, it had the measured easy direction for 16 and the anisotropy constant within a factor of two for 10, but another order can reverse its sign. r²SCAN has no unique form for spins that can tilt. On 60 random magnets with small cells, in the DFT code but with smearing, older PAW data and coarser k-meshes, the spin–orbit part in its multicollinear form, which we trust less, differed from the projected form's by a median of 21%, and had the other sign for 6. In the projected form, second variation came within 10% of self-consistent runs for 56 of the 58 of those that had both."}, "notes": ["The anisotropy is for 0 K, and includes the dipolar energy. We haven't tested the orbital moments against measurements.", "The remaining notes are on the crystal's structure and ground state.", "A real form can lie above another if it is made at high pressure or temperature. DFT can also misrank two forms, as r²SCAN puts rutile above anatase, and hcp Co above bcc.", "r²SCAN can give a metal moments that are too large, or that the real one lacks, and can choose the wrong order."], "caution": "The crystal's structure or ground state is in some doubt; see the notes after the results.", "structure": {"cell": {"a": 2.948, "b": 4.618, "c": 5.346}, "sites": [["Mn", "2a", 0, 0, 0], ["B", "8l", 0, 0.2033, 0.3406]], "relaxed_in": "r²SCAN", "starting_structure": "a calculated one from the Materials Project"}, "values": {"anisotropy_constant_MJ_per_m3": 0.027, "anisotropy_energy_meV_per_magnetic_atom": 0.006, "easy_axis": "a", "hard_axis": "b", "direction_is_clear_of_the_k_point_error": true, "orbital_moments_μB": {"spins along a": {"Mn": 0.0}, "spins along c": {"Mn": -0.008}}}, "ground_state": {"method": "r²SCAN", "program": "dft", "energy_above_hull_meV_per_atom": 12, "magnetic_order": "antiferromagnetic"}, "notes_on_the_results": {"notes": ["In the calculated order, spins are parallel out to 2.95 Å, and opposed in all of the Mn–Mn pairs at 3.83 Å and in none at 4.62 Å. The real crystal's pattern can be another.", "Spin–orbit coupling is added to the collinear state by second variation. In r²SCAN the spin moments within atomic spheres are Mn ±0.74 μB.", "The easiest direction is a. Spins along c cost 0.0060 meV per magnetic atom more, and along b, the hardest, 0.0254. The barrier between the first two is K = 0.0265 MJ/m³, to within about 0.0004 from the k-points and how they are summed.", "In meV per magnetic atom, the energy along c less that along a is made of −0.0011 from spin–orbit coupling in second variation with smearing, +0.0000 from removing the smearing and +0.0071 from the dipolar fields between the atoms (without a sample's shape). Half the change in each element's spin–orbit energy is Mn −0.0011, B +0.0000. That splits what two elements cause together equally between them, and would add up to the first part if second order were exact.", "Orbital moments are means over a site's atoms, projected on orthogonalised (Löwdin) atomic orbitals, in second variation, and positive where parallel to the atom's spin.", "The dipolar part is summed over the spin density of the run without spin–orbit coupling. It leaves out each atom's field on itself, taking an atom to be all the points that lie nearest to it. With touching spheres as the atoms, it would be +0.0083 meV per magnetic atom, in place of +0.0071.", "In its projected form, r²SCAN sees the spin density only along the direction that is being tested, so a tilt of the spins away from that direction has no exchange field.", "The finest k-mesh has 4,096 points. The directions' energies are summed on it by tetrahedra, which have no smearing but converge more slowly with the k-mesh. The density, the spin and orbital moments and the elements' shares have a Gaussian smearing of 0.1 eV. The PAW data and the cutoff, of 528 eV, are the defaults of the DFT code.", "The remaining notes are on the crystal's structure and ground state.", "The crystal lies 12 meV per atom above another structure of this formula, one from the Materials Project in space group Pnnm."]}, "run_times": {"this_property": ["r²SCAN single point (10 atoms, 512 k-points, spin-polarised): 8 s on 4 vCPUs (Intel Xeon).", "NumPy and SciPy, dipolar sum over the spin density: 3 s on 4 vCPUs (Intel Xeon).", "r²SCAN single point with force-theorem magnetic anisotropy, continued from the converged state (10 atoms, 512 k-points, 4,096-point k-mesh for the non-self-consistent bands, spin-polarised): 2.0 min on 4 vCPUs (Intel Xeon).", "Together these used 8.9 vCPU-minutes."]}}